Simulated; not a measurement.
{"formula": "Ni4Pt5Ag", "space_group": "P4/mmm", "property": "Bader charges", "method": {"name": "r²SCAN, with Bader's analysis of the density", "program": "our DFT code", "known_error": "In our tests on over 100 crystals, our DFT code's and VASP's mean charges of an element differed by 0.01 e in the median, and by about 0.3 e at most, in perchlorates, where our DFT code's match a calculation with all the electrons."}, "notes": ["Sites are numbered by element in the order of the structure's list, and are given only where an element's atoms differ by 0.05 e or more.", "A Bader charge is not an oxidation state: in a salt it's usually smaller, and in an alloy it also counts how the atoms share the space.", "Our own script averages the atoms' charges, and gives any maximum of the density on a bond between two like atoms of a non-metal or metalloid to those atoms.", "Electrons between the atoms, as in an electride, count as an atom's unless the density has a maximum there.", "The values leave out spin–orbit coupling.", "The remaining notes are on the crystal's structure and ground state.", "r²SCAN can give a metal moments that are too large, or that the real one lacks, and can choose the wrong order."], "caution": "The crystal's structure or ground state is in some doubt; see the notes after the results.", "structure": {"cell": {"a": 2.73, "c": 18.435}, "sites": [["Ni", "2g", 0, 0, 0.0957], ["Ni", "2g", 0, 0, 0.2884], ["Pt", "1c", 0.5, 0.5, 0], ["Pt", "2h", 0.5, 0.5, 0.1921], ["Pt", "2h", 0.5, 0.5, 0.382], ["Ag", "1b", 0, 0, 0.5]], "relaxed_in": "r²SCAN", "starting_structure": "a calculated one from the Alexandria database"}, "values": {"mean_charges_e": {"Ni": 0.45, "Pt": -0.41, "Ag": 0.22}, "charges_of_unlike_sites_e": {"Pt1": -0.43, "Pt2": -0.44, "Pt3": -0.36}, "mean_basin_volumes_Å3": {"Ni": 9.8, "Pt": 16.7, "Ag": 14.7}}, "ground_state": {"method": "r²SCAN", "program": "our DFT code", "energy_above_hull_meV_per_atom": 16, "magnetic_order": "ferromagnetic", "kind_of_order_is_decided_in_this_method": false}, "notes_on_the_results": {"notes": ["The remaining notes are on the crystal's structure and ground state.", "The magnetic order is undecided, since the lowest states are too close to rank with confidence."]}, "run_times": {"this_property": ["Our DFT code, r²SCAN single point with Bader charges (10 atoms, 676 k-points, spin-polarised): 59 s on 16 vCPUs (Intel Xeon)."]}}